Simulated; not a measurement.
{"step": "Ni(CH2CHCH2)2* → Ni(CH2CHCH2)* + CH2CHCH2*", "covered_by": "N(CH3)2*, 3 in the cell, or 2.6 a nm²", "face": "NiSi(111)", "about": "Part of a network of reactions for the thermal atomic layer deposition of NiSi on itself. The slab was cut from the crystal at rev-vdW-DF2's lattice (a = 5.156, b = 3.364, c = 5.600 Å), and is 8.2 Å thick, with its lowest 57% of atoms held and Ni and Si outermost. In rev-vdW-DF2 it had the lowest surface energy, by only 1 to 3%, of 39 endings of 9 low-index faces that aren't polar, each in its smallest cell, at chemical potentials midway between those of the film's equilibria with its two neighbouring solids. In rev-vdW-DF2's tests of this slab with Cl, CO and an adatom, a finer k-mesh than the energies' moved an energy of adsorption by up to 0.01 eV (0.8%), a wider cell (where the site was the same) by 0.009 eV (0.7%), and more held layers by 0.03 eV (2.3%), where the percentages are of those energies' mean size.", "method": "Plane-wave PAW DFT in our DFT code. rev-vdW-DF2 made the structures and vibrations, from starts that learned potentials proposed, and r²SCAN+rVV10, optB88-vdW and RPBE are single points on those structures. optB88-vdW is close kin to rev-vdW-DF2, so their agreement shows little. RPBE has no dispersion, so it binds large fragments too weakly, to the slab and to each other. A star marks what is adsorbed. Energies are electronic, with no zero-point energy unless they say so. PET-MAD ran with D3 dispersion. The slab is Ni42Si48, with its lowest 51 atoms held, in a cell of 1.16 nm² by 25 Å, with a dipole correction. Its k-mesh is 2×2 shifted for structures and 3×3 shifted for energies, which are extrapolated from a Gaussian smearing of 0.2 eV. Each energy had a search for lower electronic states. rev-vdW-DF2's also tested for a magnet, and the other methods have spin only where it found one. In a bond or a structure the slab's atoms are marked (s) and the layer's (l), and z is from the slab's highest atom under the layer alone. Atoms count as bonded within 1.22 times the sum of their covalent radii plus 0.1 Å, and hollows of different stacking aren't told apart. Wavenumbers are with the slab held still, so by the reduced mass the stretch of a bond to one of its atoms is too low, by up to about half where that atom is much the lighter. The layer is held still too, so the stretch of a heavy atom's bond to one of its light atoms can be several times too low. The layer's copies are spectators, and whatever the equation names is added to them. Every structure has that same count, which stay whole on the slab but are arranged anew, and its energy is taken against the layer alone, as its own search arranged it, which needn't be the lowest way. What is added can squeeze the spectators into the rest of a small cell, which can cost more than on a wide face at this coverage. Only a metal atom that is added, bare or in a complex, may bond to spectators, and not if one of its ligands is their like. Any other bond to one counts as another species, and so as another step. Whether such a layer would form, or last at a process's temperature, isn't tested here. Each reactant and product is at its lowest found, in a cell of its own with the whole layer. But Ni(CH2CHCH2)2* was sought by landing the free molecule, so a lower form may lie behind a barrier. A path may pass through such a form, and the values still count from the given one.", "the_layer_alone_in_rev-vdW-DF2": {"copies_by_their_bonds": {"N to 1 Si": 3}}, "search": "The learned potential PET-MAD began 32 scans, tried tops in 64 further arrangements of the spectators, and refined the lowest. DFT tried 2 of its lowest paths, and a lower one may exist. Moves between sites, of the spectators too, are taken to be faster than the step.", "known_errors": ["Against 15 barriers of small molecules on Ru, Rh, Ir and NiAl, derived from measurements (three are those of functionals that match molecular beams, one of them RPBE), the mean absolute error was 0.41 eV (46% of the mean size) in rev-vdW-DF2, 0.50 (55%) in r²SCAN+rVV10, 0.35 (39%) in optB88-vdW and 0.16 (18%) in RPBE. On average rev-vdW-DF2 put the 7 from the gas 0.56 eV (77%) too low, the 5 splittings on the surface 0.29 eV (31%) too low and the 3 recombinations 0.28 eV (22%) too high. In rev-vdW-DF2, 29 differences between them of over 0.2 eV (0.87 on average) were 58% off, and 86% had the right sign. So rev-vdW-DF2 missed our pass mark (0.2 eV and 25%, with differences under 50% off and 85% right in sign). RPBE met it. Trends between faces are barely tested. No measured case had a halogen, a precursor or a large ligand, or was on Mo or a silicide.", "In all 26 whole reactions that were checked against tabulated enthalpies (of metal halides, carbonyls and RuO₄), all four methods put the way from the gaseous precursor to the film too far uphill, by a mean 1.6 to 1.9 eV a molecule (47% to 57% of the mean size). Their spread doesn't show this error, and how it's shared among the steps is unknown.", "That check is of clean faces. Among spectators only two values were checked, water's binding among O on Ru and CO's barrier to burning among O on Rh (with 0.44 of a layer, against the measured 0.5), and the mean absolute error was 0.18 eV (20% of the mean size) in rev-vdW-DF2, 0.33 (37%) in r²SCAN+rVV10, 0.18 (21%) in optB88-vdW and 0.27 (30%) in RPBE. These are too few for a pass.", "A lower arrangement may exist. A fragment that is no step's reactant has seldom had such a start.", "Of 161 random states and tops on covered faces, a search twice as long from another seed found one lower by over 0.1 eV for 29 (18%), by 1.12 eV at most, and only a higher one for 25. It found one for 1 of the 2 that had none.", "In 14 random cases with no spin in the narrower cells, VASP's r²SCAN+rVV10 gave the saddles' heights over their two ends within 0.008 eV of this program's on average (1.0% of their mean size), and 0.04 eV at worst."], "outcome": "In DFT a rough band between a minimum of the reactants and one of the products showed no saddle above both, so the top is the highest minimum on it.", "top_above_the_reactants_eV": {"covered": {"r²SCAN+rVV10": 0.34, "optB88-vdW": 0.4, "RPBE": 0.41}, "clean": {"rev-vdW-DF2": 0.6, "r²SCAN+rVV10": 0.63, "optB88-vdW": 0.67, "RPBE": 0.82}}, "top_above_the_free_molecule_eV": {"covered": {"r²SCAN+rVV10": -1.51, "optB88-vdW": -1.28, "RPBE": 1.16, "signs": "differ, but only by RPBE's"}, "clean": {"rev-vdW-DF2": -2.61, "r²SCAN+rVV10": -2.93, "optB88-vdW": -2.58, "RPBE": -0.97}}, "rise_of_the_top_from_the_clean_face_eV": {"r²SCAN+rVV10": 1.41, "optB88-vdW": 1.3, "RPBE": 2.12, "signs": "agree"}, "rates": {"about": "By transition-state theory, at kT/h over the highest in free energy of the top and the two sides, with no tunnelling, diffusion or count of equivalent paths. Where two fragments meet, a constant is per site, and is to be multiplied by both coverages. The adsorbate's atoms vibrate harmonically on a rigid slab, with imaginary modes and those under 50 cm⁻¹ raised to that, which understates the entropy of what is loosely bound. They leave out the layer's own vibrations and the entropy of its arrangements. The products apart have no energy here, so no rise to them is counted.", "°C": [200, 300, 400], "forward": {"rev-vdW-DF2_zero_point_change_to_the_top_eV": -0.02, "rev-vdW-DF2_prefactor_over_the_top_at_300_°C_per_s": "3.1e+12", "log10_rate_constant_per_s": {"rev-vdW-DF2": [8.8, 9.5, 10.0], "r²SCAN+rVV10": [9.1, 9.7, 10.2], "optB88-vdW": [8.4, 9.2, 9.7], "RPBE": [8.3, 9.1, 9.7], "range": [0.8, 0.6, 0.5], "range_without_RPBE": [0.7, 0.5, 0.5]}}, "from_the_gas": {"about": "Of an ideal gas that is trapped at every collision, and then either leaves or takes this step, on 15 sites a nm². It assumes a free way to where the path begins, which may be a ready hole in the layer, so the real chance may be orders of magnitude lower.", "collisions_per_site_and_s_at_10_Pa": [6800.0, 6200.0, 5700.0], "log10_chance_per_collision_if_the_way_in_is_free": {"rev-vdW-DF2": [0.0, 0.0, 0.0], "r²SCAN+rVV10": [0.0, 0.0, 0.0], "optB88-vdW": [0.0, 0.0, 0.0], "RPBE": [-18.8, -16.5, -14.8], "range": [18.8, 16.5, 14.8], "range_without_RPBE": [0.0, 0.0, 0.0]}}}, "in_rev-vdW-DF2": {"apart": {"Ni(CH2CHCH2)2*": "Ni to 1 Ni and 3 Si; C to 1 Ni; C to 1 Si"}, "along_the_path": {"before": {"eV_against_the_top_on_the_structures_mesh": 0.0, "parting_Ni1–C5_Å": 2.14, "bonded": "Ni to 1 Ni and 3 Si; C to 1 Si (×2); C to 1 Ni and 1 Si"}, "top": {"eV_against_the_top_on_the_structures_mesh": 0.0, "parting_Ni1–C5_Å": 2.14, "bonded": "Ni to 1 Ni and 3 Si; C to 1 Si (×2); C to 1 Ni and 1 Si"}, "after": {"eV_against_the_top_on_the_structures_mesh": -0.44, "parting_Ni1–C5_Å": 3.29, "bonded": "Ni to 3 Ni and 3 Si; C to 1 Si (×2)"}}, "at_the_top": {"bonds_to_the_slab_Å": {"Ni1–Si(s)": [2.27, 2.28, 2.45], "Ni1–Ni(s)": [2.6], "C2–Si(s)": [2.02], "C7–Si(s)": [2.11], "C7–Ni(s)": [2.24], "C15–Si(s)": [1.94]}, "own_bonds_Å": {"Ni1–C5": 2.14, "C2–C5": 1.49, "C5–C7": 1.5, "Ni1–C10": 2.08, "Ni1–C13": 2.21, "C10–C13": 1.39, "C13–C15": 1.48}, "bader_charge_e": -1.76, "bader_charges_e": {"Ni1": -0.03, "C2": -0.5, "C5": -0.13, "C7": -0.47, "C10": -0.13, "C13": -0.07, "C15": -0.59}, "work_function_eV": {"the_layer_alone": 3.89, "with_it": 3.57}, "wavenumbers_cm-1": "88 115 147 151 181 192 216 218 249 293 317 360 390 416 442 481 541 591 673 710 719 772 872 906 925 944 955 989 1014 1025 1089 1132 1149 1200 1237 1295 1368 1369 1397 1407 1493 2862 2940 2952 2970 2990 3014 3017 3021 3043 3104", "to_the_nearest_spectators_Å": ["H4–H(l) 1.91", "H9–H(l) 2.19", "H17–H(l) 2.19"]}}, "notes": ["Ni(CH2CHCH2)2* is bound differently on the clean face (Ni to 2 Ni and 1 Si; C to 1 Si (×2)), so the two faces' values are of unlike states.", "In RPBE the reactant lies above the free molecule at this structure, so barriers and rates from that state mean little there."], "doubts": ["The barrier to getting through the layer from the gas has no estimate here, and may be what limits this step."], "notes_on_the_results": {"doubts": ["Another path has a saddle in rev-vdW-DF2, at +0.08 eV from this top."]}, "run_times": ["a search for a fragment's layers with the learned potential PET-MAD (162 atoms): 6,460 s on 16 vCPUs (AMD EPYC).", "anneals by molecular dynamics, and relaxations with a learned potential, and not DFT (117 atoms): 95 s on one shared H100.", "relaxations with a learned potential, and not DFT (117 atoms): 3 s on one shared H100.", "rev-vdW-DF2 relaxation of a slab in our DFT code, 5 runs (117 atoms): 111 to 536 s each on 16 vCPUs (AMD EPYC, Intel Xeon).", "rev-vdW-DF2 single point on a slab in our DFT code, with a search for lower electronic states, 3 runs (117 to 134 atoms): 65 to 296 s each on 16 vCPUs (AMD EPYC, Intel Xeon).", "a search for a fragment's poses with the learned potential PET-MAD (107 atoms): 1,981 s on 16 vCPUs (AMD EPYC).", "a search for a step's saddles with the learned potential PET-MAD, 2 runs (107 to 134 atoms): 1,755 to 2,399 s each on 16 vCPUs (AMD EPYC).", "a search for a fragment's poses among spectators with the learned potential PET-MAD (134 atoms): 1,739 s on 16 vCPUs (Intel Xeon).", "rev-vdW-DF2 search for a saddle and its ends in our DFT code, with the learned potential PET-MAD choosing the steps (134 atoms): 4,575 s on 16 vCPUs (Intel Xeon).", "r²SCAN+rVV10 single point on a slab in our DFT code, with a search for lower electronic states, 2 runs (117 to 134 atoms): 161 to 180 s each on 16 vCPUs (AMD EPYC).", "optB88-vdW single point on a slab in our DFT code, with a search for lower electronic states, 2 runs (117 to 134 atoms): 64 to 91 s each on 16 vCPUs (AMD EPYC, Intel Xeon).", "RPBE single point on a slab in our DFT code, with a search for lower electronic states, 2 runs (117 to 134 atoms): 49 to 117 s each on 16 vCPUs (AMD EPYC, Intel Xeon).", "rev-vdW-DF2 force constants of an adsorbate by finite differences in our DFT code, 3 runs (134 atoms): 758 to 1,262 s each on 16 vCPUs (Intel Xeon)."]}